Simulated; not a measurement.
{"formula": "Sc6PdIn5", "space_group": "Cmmm", "property": "a calculation that gave no result", "of": {"calculation": "magnetocrystalline anisotropy", "settings": {"functional": "r2SCAN", "self-consistent": false}}, "method": {"name": "magnetocrystalline anisotropy, for the crystal as relaxed in r²SCAN", "program": "dft"}, "caution": "The crystal's structure or ground state is in some doubt; see the notes after the results.", "structure": {"cell": {"a": 4.528, "b": 13.628, "c": 8.36}, "sites": [["Sc", "4k", 0, 0, 0.2402], ["Sc", "8n", 0, 0.3352, 0.2433], ["Pd", "2b", 0.5, 0, 0], ["In", "2c", 0.5, 0, 0.5], ["In", "4i", 0, 0.1613, 0], ["In", "4j", 0, 0.1669, 0.5]], "relaxed_in": "r²SCAN", "starting_structure": "a calculated one from the Alexandria database"}, "ground_state": {"method": "r²SCAN", "program": "dft", "energy_above_hull_meV_per_atom": 60, "magnetic_order": "antiferromagnetic", "kind_of_order_is_decided_in_this_method": false}, "notes_on_the_results": {"notes": ["The anisotropy is not settled, since the spins' response to spin–orbit coupling could not be solved.", "The remaining notes are on the crystal's structure and ground state.", "The magnetic order is undecided, since the lowest states are too close to rank with confidence. DFT often gives a metal weak moments that the real one lacks, so this one's may not be real."]}, "run_times": {"this_calculation": ["r²SCAN single point with force-theorem magnetic anisotropy, stopped by an error (12 atoms, 144 k-points, spin-polarised): 84 s on 16 vCPUs (AMD EPYC)."]}}